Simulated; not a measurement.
{"formula": "La2ZnMnO6", "space_group": "P2_1/c", "property": "infrared spectrum", "method": {"name": "r²SCAN+U (U = 1.7 eV on Mn), from the harmonic vibrations at Γ and the Born charges, with those charges from Berry phases, and with the electronic permittivity in HSE06", "program": "dft", "known_error": "In our tests of r²SCAN on 200 measured infrared and Raman lines of 41 crystals, half of the frequencies were within 1.6% and nine in ten within 7%, soft ones worst, but no intensity was compared with a measurement; none of those tests was on a magnet."}, "notes": ["In our tests HSE06's electronic permittivity was 5% below the measured one in MnO, and 7 to 25% below PBEsol+U's in four oxides.", "By symmetry, the optical modes are 12Ag + 12Bg, seen in Raman spectra alone; and 17Au + 16Bu, seen in infrared spectra alone.", "Only a few kinds of bond are examined in naming a mode's motion, so it may also stretch others.", "The magnetic order has less symmetry than the atoms, and the modes are averaged over its domains, so any splitting that it causes is left out.", "The lines are at their harmonic, transverse frequencies. Stability away from Γ wasn't calculated. Intensities are areas, averaged over directions and for a mole of the formula as it's written. A relative one has the largest as 100, and is null where symmetry forbids the line. Brackets give the direction of the field that is absorbed. Only the main shares of the kinetic energy are given.", "The remaining notes are on the crystal's structure and ground state.", "In our tests on oxides, the gap in r²SCAN with a U missed measured ones by 0.5 eV on average, and was about as often too wide as too narrow.", "r²SCAN+U can choose the wrong magnetic order, or give one to a crystal that really has none."], "caution": "Some of these results are doubtful; see the notes after them.", "values": {"infrared_active_lines": 33, "strongest_line_cm-1": 419, "its_intensity_km_per_mol": 1220, "total_intensity_km_per_mol": 9749, "highest_polar_longitudinal_frequency_cm-1": 682, "lines": [{"frequency_cm-1": 74, "symmetry": "Ag", "relative_intensity": null, "raman_active": true, "kinetic_energy": "La 82%, O 18%"}, {"frequency_cm-1": 82, "symmetry": "Au (∥ b)", "relative_intensity": 0, "raman_active": false, "kinetic_energy": "La 93%"}, {"frequency_cm-1": 98, "symmetry": "Bg", "relative_intensity": null, "raman_active": true, "kinetic_energy": "La 92%"}, {"frequency_cm-1": 115, "symmetry": "Bu (⊥ b)", "relative_intensity": 0, "raman_active": false, "kinetic_energy": "La 77%, Zn 20%"}, {"frequency_cm-1": 122, "symmetry": "Au (∥ b)", "relative_intensity": 5, "raman_active": false, "kinetic_energy": "La 74%, Zn 18%"}, {"frequency_cm-1": 125, "symmetry": "Bg", "relative_intensity": null, "raman_active": true, "kinetic_energy": "O 84%, La 16%"}, {"frequency_cm-1": 132, "symmetry": "Ag", "relative_intensity": null, "raman_active": true, "kinetic_energy": "La 67%, O 33%"}, {"frequency_cm-1": 136, "symmetry": "Bg", "relative_intensity": null, "raman_active": true, "kinetic_energy": "La 77%, O 23%"}, {"frequency_cm-1": 139, "symmetry": "Ag", "relative_intensity": null, "raman_active": true, "kinetic_energy": "La 98%"}, {"frequency_cm-1": 153, "symmetry": "Au (∥ b)", "relative_intensity": 33, "raman_active": false, "kinetic_energy": "La 36%, Zn 33%, O 20%"}, {"frequency_cm-1": 156, "symmetry": "Bg", "relative_intensity": null, "raman_active": true, "kinetic_energy": "O 75%, La 25%"}, {"frequency_cm-1": 158, "symmetry": "Bu (⊥ b)", "relative_intensity": 21, "raman_active": false, "kinetic_energy": "La 37%, Zn 36%"}, {"frequency_cm-1": 162, "symmetry": "Bu (⊥ b)", "relative_intensity": 17, "raman_active": false, "kinetic_energy": "O 33%, Zn 33%, Mn 21%"}, {"frequency_cm-1": 164, "symmetry": "Au (∥ b)", "relative_intensity": 5, "raman_active": false, "kinetic_energy": "Zn 39%, Mn 24%, O 21%"}, {"frequency_cm-1": 165, "symmetry": "Bu (⊥ b)", "relative_intensity": 29, "raman_active": false, "kinetic_energy": "La 39%, Zn 30%, O 19%"}, {"frequency_cm-1": 174, "symmetry": "Bg", "relative_intensity": null, "raman_active": true, "kinetic_energy": "La 74%, O 26%"}, {"frequency_cm-1": 178, "symmetry": "Ag", "relative_intensity": null, "raman_active": true, "kinetic_energy": "O 50%, La 50%"}, {"frequency_cm-1": 179, "symmetry": "Au (∥ b)", "relative_intensity": 7, "raman_active": false, "kinetic_energy": "Zn 84%"}, {"frequency_cm-1": 215, "symmetry": "Au (∥ b)", "relative_intensity": 69, "raman_active": false, "kinetic_energy": "Zn 65%, O 30%"}, {"frequency_cm-1": 219, "symmetry": "Bu (⊥ b)", "relative_intensity": 82, "raman_active": false, "kinetic_energy": "Zn 50%, O 38%"}, {"frequency_cm-1": 222, "symmetry": "Bu (⊥ b)", "relative_intensity": 59, "raman_active": false, "kinetic_energy": "Zn 61%, O 31%"}, {"frequency_cm-1": 228, "symmetry": "Ag", "relative_intensity": null, "raman_active": true, "kinetic_energy": "O 99%"}, {"frequency_cm-1": 229, "symmetry": "Bu (⊥ b)", "relative_intensity": 23, "raman_active": false, "kinetic_energy": "O 44%, Zn 32%"}, {"frequency_cm-1": 244, "symmetry": "Au (∥ b)", "relative_intensity": 0, "raman_active": false, "kinetic_energy": "O 50%, Zn 27%"}, {"frequency_cm-1": 251, "symmetry": "Au (∥ b)", "relative_intensity": 1, "raman_active": false, "kinetic_energy": "O 61%, Mn 33%"}, {"frequency_cm-1": 276, "symmetry": "Ag", "relative_intensity": null, "raman_active": true, "kinetic_energy": "O 98%"}, {"frequency_cm-1": 288, "symmetry": "Au (∥ b)", "relative_intensity": 2, "raman_active": false, "kinetic_energy": "O 67%, Mn 29%"}, {"frequency_cm-1": 295, "symmetry": "Bg", "relative_intensity": null, "raman_active": true, "kinetic_energy": "O 89%"}, {"frequency_cm-1": 298, "symmetry": "Au (∥ b)", "relative_intensity": 0, "raman_active": false, "kinetic_energy": "O 84%"}, {"frequency_cm-1": 299, "symmetry": "Bu (⊥ b)", "relative_intensity": 4, "raman_active": false, "kinetic_energy": "O 94%"}, {"frequency_cm-1": 323, "symmetry": "Bu (⊥ b)", "relative_intensity": 3, "raman_active": false, "kinetic_energy": "O 90%"}, {"frequency_cm-1": 345, "symmetry": "Ag", "relative_intensity": null, "raman_active": true, "kinetic_energy": "O 100%"}, {"frequency_cm-1": 352, "symmetry": "Au (∥ b)", "relative_intensity": 0, "raman_active": false, "kinetic_energy": "O 88%"}, {"frequency_cm-1": 379, "symmetry": "Bu (⊥ b)", "relative_intensity": 7, "raman_active": false, "kinetic_energy": "O 71%, Mn 26%"}, {"frequency_cm-1": 386, "symmetry": "Bg", "relative_intensity": null, "raman_active": true, "kinetic_energy": "O 98%"}, {"frequency_cm-1": 401, "symmetry": "Au (∥ b)", "relative_intensity": 48, "raman_active": false, "kinetic_energy": "Mn 56%, O 42%"}, {"frequency_cm-1": 409, "symmetry": "Bg", "relative_intensity": null, "raman_active": true, "kinetic_energy": "O 99%"}, {"frequency_cm-1": 410, "symmetry": "Bu (⊥ b)", "relative_intensity": 64, "raman_active": false, "kinetic_energy": "Mn 51%, O 48%"}, {"frequency_cm-1": 419, "symmetry": "Bu (⊥ b)", "relative_intensity": 100, "raman_active": false, "kinetic_energy": "Mn 53%, O 45%"}, {"frequency_cm-1": 421, "symmetry": "Ag", "relative_intensity": null, "raman_active": true, "kinetic_energy": "O 100%"}, {"frequency_cm-1": 427, "symmetry": "Bu (⊥ b)", "relative_intensity": 1, "raman_active": false, "kinetic_energy": "O 73%, Mn 23%"}, {"frequency_cm-1": 433, "symmetry": "Ag", "relative_intensity": null, "raman_active": true, "kinetic_energy": "O 100%"}, {"frequency_cm-1": 437, "symmetry": "Au (∥ b)", "relative_intensity": 3, "raman_active": false, "kinetic_energy": "O 64%, Mn 33%"}, {"frequency_cm-1": 466, "symmetry": "Au (∥ b)", "relative_intensity": 5, "raman_active": false, "kinetic_energy": "O 93%"}, {"frequency_cm-1": 478, "symmetry": "Bg", "relative_intensity": null, "raman_active": true, "kinetic_energy": "O 100%"}, {"frequency_cm-1": 486, "symmetry": "Ag", "relative_intensity": null, "raman_active": true, "kinetic_energy": "O 100%", "motion": "stretches Mn–O"}, {"frequency_cm-1": 491, "symmetry": "Ag", "relative_intensity": null, "raman_active": true, "kinetic_energy": "O 100%", "motion": "stretches Mn–O"}, {"frequency_cm-1": 502, "symmetry": "Bg", "relative_intensity": null, "raman_active": true, "kinetic_energy": "O 100%"}, {"frequency_cm-1": 536, "symmetry": "Bu (⊥ b)", "relative_intensity": 0, "raman_active": false, "kinetic_energy": "O 82%, Mn 17%", "motion": "stretches Mn–O"}, {"frequency_cm-1": 543, "symmetry": "Au (∥ b)", "relative_intensity": 81, "raman_active": false, "kinetic_energy": "O 85%", "motion": "stretches Mn–O"}, {"frequency_cm-1": 548, "symmetry": "Bu (⊥ b)", "relative_intensity": 71, "raman_active": false, "kinetic_energy": "O 88%", "motion": "stretches Mn–O"}, {"frequency_cm-1": 551, "symmetry": "Au (∥ b)", "relative_intensity": 0, "raman_active": false, "kinetic_energy": "O 82%, Mn 17%", "motion": "stretches Mn–O"}, {"frequency_cm-1": 567, "symmetry": "Bu (⊥ b)", "relative_intensity": 56, "raman_active": false, "kinetic_energy": "O 90%", "motion": "stretches Mn–O"}, {"frequency_cm-1": 574, "symmetry": "Au (∥ b)", "relative_intensity": 0, "raman_active": false, "kinetic_energy": "O 76%, Mn 24%", "motion": "stretches Mn–O"}, {"frequency_cm-1": 607, "symmetry": "Bg", "relative_intensity": null, "raman_active": true, "kinetic_energy": "O 98%", "motion": "stretches Mn–O"}, {"frequency_cm-1": 652, "symmetry": "Bg", "relative_intensity": null, "raman_active": true, "kinetic_energy": "O 100%", "motion": "stretches Mn–O"}, {"frequency_cm-1": 676, "symmetry": "Ag", "relative_intensity": null, "raman_active": true, "kinetic_energy": "O 100%", "motion": "stretches Mn–O"}]}, "structure": {"cell": {"a": 5.529, "b": 5.511, "c": 9.534, "beta": 125.23}, "sites": [["La", "4e", 0.2557, 0.0271, 0.7499], ["Zn", "2a", 0, 0, 0], ["Mn", "2d", 0.5, 0, 0.5], ["O", "4e", 0.1892, 0.0113, 0.2607], ["O", "4e", 0.2712, 0.7121, 0.038], ["O", "4e", 0.3288, 0.2305, 0.0388]], "relaxed_in": "r²SCAN+U (U = 1.7 eV on Mn)", "starting_structure": "a guess, made by putting other elements into another crystal's structure, and relaxing or resizing it with learned potentials"}, "ground_state": {"method": "r²SCAN+U", "program": "dft", "energy_above_hull_meV_per_atom": 0, "magnetic_order": "antiferromagnetic"}, "notes_on_the_results": {"notes": ["The second strongest line, at 219 cm⁻¹, is 82% as strong as the strongest, so a small error could make them change places.", "The Born charges, as means over directions and each element's atoms, are 4.32 for La, 2.87 for Zn, 3.95 for Mn and −2.58 for O. A line's dipole needn't follow from the mean Born charges, since their principal values run from −3.53 to −1.92 for O."]}, "run_times": {"this_property": ["r²SCAN+U finite-difference Γ-point phonons with their ground state (40 atoms, 36 k-points, spin-polarised): 13 min on 16 vCPUs (AMD EPYC).", "r²SCAN+U single point with Berry-phase polarisation, 61 runs (40 atoms, 72 k-points, spin-polarised): 21 s to 4.1 min each on 16 vCPUs, summing to 81 min.", "HSE06 single point (40 atoms, 12 k-points, spin-polarised): 76 s on 16 vCPUs (Intel Xeon).", "HSE06 DFPT permittivity and Born charges with their ground state (40 atoms, 12 k-points, further k-points of its own for the field's response, spin-polarised): 6.3 min on 32 vCPUs (AMD EPYC).", "Together these used 29 vCPU-hours."]}}